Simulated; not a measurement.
{"formula": "KGeAsSe3", "space_group": "P2_1/m", "property": "relaxed structure and formation energy", "method": {"name": "r²SCAN+rVV10", "program": "dft"}, "notes": ["A learned potential took the relaxation's first steps, and DFT finished it. No distortion of lower symmetry was looked for, except any that an order of spins or orbitals brings, so the crystal may be unstable against one.", "The hull is built from a list of measured and predicted phases of these elements, in the same method. Most of those were relaxed by a learned potential and then loosely by DFT, which in a few left the potential's cell as it was.", "A label such as Se1 counts that element's sites, in the structure's order.", "Our list of phases has no other structure of this formula, so none was compared."], "caution": "Some of these results are doubtful; see the notes after them.", "values": {"formation_energy_eV_per_atom": -0.519, "energy_above_hull_meV_per_atom": 95, "cohesive_energy_eV_per_atom": 3.21, "band_gap_eV": 0.86, "gap_is_direct": false, "least_direct_gap_eV": 0.96, "density_g_per_cm3": 4.39, "volume_Å3_per_atom": 26.7, "magnetic_order": "none", "dimensions_of_bonding": 3, "is_polar": false, "nearest_neighbours_Å": {"Ge–Se": 2.48, "As–Se": 2.52, "K–Se": 3.32}, "neighbours": {"K": "7 Se at 3.32 to 3.53 Å and 1 Ge at 3.35 Å", "Ge": "3 Se (1 at 2.48 and 2 at 2.59 Å) and 2 Ge at 2.83 Å [GeSe₃, with angles of 96 and 100°]", "As": "6 Se (1 at 2.52, 4 at 2.71 and 1 at 2.88 Å) [AsSe₆ octahedron, uneven bonds]", "Se1": "1 Ge at 2.48 Å, 2 As at 2.71 Å and 2 K at 3.42 Å", "Se2": "3 As (1 at 2.52 and 2 at 2.71 Å) and 2 K at 3.32 Å", "Se3": "2 Ge at 2.59 Å (96° apart), 1 As at 2.88 Å and 3 K (1 at 3.36 and 2 at 3.53 Å)"}, "shortest_distances_of_other_pairs_Å": {"K–K": 3.86}, "lowest_mixture_of_other_formulas": [{"formula": "K2Ge2Se5", "space_group": "P2_1/c", "share_of_atoms": 0.75, "formation_energy_eV_per_atom": -0.793, "structure_is_from": "the Materials Project"}, {"formula": "As2Se3", "space_group": "P2_1/c", "share_of_atoms": 0.139, "formation_energy_eV_per_atom": -0.137, "structure_is_from": "the Materials Project"}, {"formula": "As", "share_of_atoms": 0.111}], "energy_above_that_mixture_meV_per_atom": 95}, "structure": {"cell": {"a": 8.392, "b": 3.858, "c": 10.589, "beta": 110.83}, "sites": [["K", "2e", 0.2315, 0.25, 0.2751], ["Ge", "2e", 0.1297, 0.25, 0.5533], ["As", "2e", 0.6338, 0.25, 0.149], ["Se", "2e", 0.124, 0.25, 0.7859], ["Se", "2e", 0.6077, 0.25, 0.9046], ["Se", "2e", 0.6574, 0.25, 0.4269]], "relaxed_in": "r²SCAN+rVV10", "before_relaxation": {"source": "a calculated one from the Alexandria database", "space_group": "P2_1/m", "cell": {"a": 8.574, "b": 3.917, "c": 10.832, "beta": 111.05}, "sites": [["K", "2e", 0.2327, 0.25, 0.276], ["Ge", "2e", 0.1302, 0.25, 0.5578], ["As", "2e", 0.6334, 0.25, 0.1488], ["Se", "2e", 0.1258, 0.25, 0.7884], ["Se", "2e", 0.602, 0.25, 0.9034], ["Se", "2e", 0.6585, 0.25, 0.4203]]}}, "notes_on_the_results": {"notes": ["Through its 3 Se, Ge shares edges with 2 As, and corners with 2 Ge (Ge–Se–Ge 96°). Through its 6 Se, As shares edges with 2 Ge and 4 As. That count leaves out K.", "The formation energy is relative to bcc K, diamond Ge, grey As and trigonal Se.", "No moments survive from a start with parallel spins.", "The band gap is indirect, from a point near k = (0, 0.06, 0) to a point near k = (0.11, 0, −0.32). At their nearest, the two edges' k-points lie 0.21 Å⁻¹ apart. The least direct gap lies at a point near k = (0.03, 0, −0.18). Here k is in the reciprocal axes of the conventional cell.", "At its size, the gap in r²SCAN+rVV10 is typically 20 to 40% too narrow, by our tests, and can be under half the real one."], "on_the_method": {"known_error": "On compounds with a large volume per atom in our tests, it missed measured formation enthalpies by 0.06 eV per atom and volumes by 1.7% on average. Its competing phases and elements may have used any of our builds. Put on one zero, their energies agreed within 0.13 meV per atom in nine of ten, but about one magnetic run in fifty ended in another state."}}, "run_times": {"relaxation_and_ground_state": ["The learned potential PET-MAD, first guess at the structure, which DFT may not use (12 atoms): 10 s on 4 vCPUs (AMD EPYC).", "r²SCAN+rVV10 single point (12 atoms, 30 k-points, spin-polarised): 17 s on 4 vCPUs (Intel Xeon).", "r²SCAN+rVV10 single point (12 atoms, 120 k-points): 8 s on 16 vCPUs (Intel Xeon).", "r²SCAN+rVV10 relaxation (12 atoms, 60 k-points, 8 steps): 20 s on 16 vCPUs (Intel Xeon).", "r²SCAN+rVV10 single point with band energies, 3 runs (12 atoms, 70 k-points): from 12 s (bands at 46 k-points) to 26 s (bands at 142 k-points) on 16 vCPUs (Intel Xeon), summing to 60 s.", "r²SCAN+rVV10 single point with band energies (12 atoms, 70 k-points, bands at 10 k-points): 22 s on 4 vCPUs (Intel Xeon).", "Together these used 27 vCPU-minutes."]}}